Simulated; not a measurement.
{"formula": "Nb2Ni3Rh3", "space_group": "Pmmm", "property": "optical response and colour of a metal", "method": {"name": "r²SCAN", "program": "dft", "known_error": "In our tests on 21 metals, its reflectance near 633 nm missed the measured one by 4 percentage points in the median, but by 19 to 28 in copper, TiN and AuAl₂, and in an earlier test by 38 in VN."}, "notes": ["The spectrum is that of independent particles, without local fields or spin–orbit coupling. The free electrons' damping isn't calculated, but taken as 0.1 eV. The transitions between bands are smeared by 0.1 eV, and their lifetimes, which would smooth peaks and dips, are left out.", "A reflectance is a flat surface's at normal incidence, and the colour is that of its mirror reflection in daylight. They and ε are means over polarisations. The film is free-standing and has that mean ε, and the sunlight is AM1.5G. The sphere is far smaller than the wavelength, and a value for a range is a mean over photon energy.", "The lowest plasmon is taken as the first energy at which ε₁ rises through zero with an ε₂ under 2, or under 5 if that zero is sharp. The strongest peak of energy loss can lie far higher. Over 8 eV ε₁ often grazes zero, so the plasmon can be many eV wide, and another zero could have counted. Its energy hasn't been tested against measurement."], "structure": {"cell": {"a": 3.794, "b": 3.802, "c": 7.39}, "sites": [["Nb", "2q", 0, 0, 0.2475], ["Ni", "1e", 0, 0.5, 0], ["Ni", "2t", 0.5, 0.5, 0.2466], ["Rh", "1b", 0.5, 0, 0], ["Rh", "1d", 0.5, 0, 0.5], ["Rh", "1g", 0, 0.5, 0.5]], "relaxed_in": "r²SCAN", "starting_structure": "a calculated one from the Alexandria database"}, "values": {"unscreened_plasma_energy_of_free_electrons_eV": 3.42, "least_unscreened_plasma_energy_over_polarisations_eV": 3.05, "polarisation_of_plasmon_and_onset": "along b", "lowest_plasmon_eV": 9.4, "interband_onset_eV": null, "reflectance_percent": {"450 nm": 65, "550 nm": 65, "633 nm": 65, "650 nm": 65}, "permittivity_at_633_nm": {"ε1": 9.1, "ε2": 50}, "interband_ε2": {"0.5 eV": 28, "0.75 eV": 28, "1 eV": 42, "1.25 eV": 44, "1.5 eV": 46, "2 eV": 49, "3 eV": 33, "5 eV": 7.9}, "colour_CIELAB": {"L*": 84, "a*": 1, "b*": 0, "C*": 1}, "sunlight_absorbed_by_an_opaque_piece_percent": 37, "daylight_through_a_10_nm_film_percent": 8, "width_of_hyperbolic_range_eV": 0.0, "absorption_of_a_small_sphere_in_water_um2_per_um3": {"400 to 700 nm": 6.5, "700 to 1350 nm": 2.1}, "mean_interband_ε2_from_800_to_2500_nm": 38}, "ground_state": {"method": "r²SCAN", "program": "dft", "energy_above_hull_meV_per_atom": 9, "magnetic_order": "none"}, "notes_on_the_results": {"notes": ["The free electrons' plasma energy is 3.42 eV (3.4 along a, 3.8 along b and 3.1 along c). The plasmon is given for light polarised along b, where the crystal conducts best. That polarisation's ε₁ first rises through zero at 0.52 eV, but with an ε₂ of 39 that is too damped to count as a plasmon. The lowest zero that is sharp, or has little loss, is the plasmon at 9.40 eV.", "Up to 8 eV, the mean ε₂ of the transitions between bands has a local peak of 51 at 1.8 eV. For light polarised along b, the ε₂ of the transitions between bands is already over 1 at 0.3 eV, the lowest energy that is looked at, so no onset is given. A clear window, in which it stays under 1 just above the plasmon, is looked for only where the plasmon lies under 5 eV.", "The absorption of a small sphere of it in water has no strong, clear peak between 0.5 and 5 eV, but rises to 50 μm² per μm³ by 5 eV. The sphere's plasmon needs ε₁ near −3.5 and a small ε₂.", "From 2.26 eV to 2.40 eV, ε₁ is negative for one polarisation and positive for another, and that is the widest of several such stretches. But to count as hyperbolic it has to be larger in size than ε₂ in both, and no such range is 0.05 eV wide. Within that stretch it comes nearest at 2.31 eV, where ε is −0.97 + 42i along a, −0.32 + 37i along b and 1.4 + 47i along c."]}, "run_times": {"this_property": ["r²SCAN single point with independent-particle optics (8 atoms, 512 k-points, 140 bands, k·p interpolation between the k-points): 1.9 min on 4 vCPUs (AMD EPYC)."]}}